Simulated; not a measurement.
{"formula": "C13H14BrNO3S", "space_group": "P-1", "property": "spin–orbit splittings at the band edges", "method": {"name": "r²SCAN with spin–orbit coupling", "program": "dft", "known_error": "In our tests on 11 semiconductors with no atom heavier than tellurium, r²SCAN's split-off energies were typically 5% under the measured ones (in Carrier and Wei, arXiv:cond-mat/0403409), while its gaps are usually too narrow, and its spin splittings have had only one test against measurement (Sakano et al., arXiv:1205.3005)."}, "notes": ["The bands, and so the gap, were made self-consistent with spin–orbit coupling, with no atom moved.", "The crystal has an inversion, which with time reversal keeps every level twofold, so no band's spins are split.", "Coordinates of k are in the reciprocal axes of the conventional cell.", "The remaining notes are on the crystal's structure and ground state.", "In a crystal of molecules, the gap in r²SCAN+rVV10 was typically 35 to 45% narrower than by G₀W₀ in our tests."], "structure": {"cell": {"a": 5.662, "b": 7.377, "c": 15.791, "alpha": 94.04, "beta": 96.93, "gamma": 93.98}, "sites": [["C", "2i", 0.0517, 0.2158, 0.278], ["C", "2i", 0.0889, 0.8024, 0.8981], ["C", "2i", 0.1414, 0.2657, 0.1363], ["C", "2i", 0.179, 0.8525, 0.7548], ["C", "2i", 0.167, 0.8062, 0.9923], ["C", "2i", 0.2126, 0.2748, 0.2239], ["C", "2i", 0.2466, 0.8617, 0.8426], ["C", "2i", 0.2652, 0.7928, 0.3009], ["C", "2i", 0.3112, 0.3794, 0.6967], ["C", "2i", 0.3674, 0.7665, 0.2258], ["C", "2i", 0.3761, 0.7351, 0.3763], ["C", "2i", 0.4139, 0.3513, 0.6217], ["C", "2i", 0.4218, 0.3191, 0.7717], ["H", "2i", 0.0307, 0.8548, 0.0297], ["H", "2i", 0.1, 0.8584, 0.3004], ["H", "2i", 0.1551, 0.6457, 0.4611], ["H", "2i", 0.1621, 0.8729, 0.4526], ["H", "2i", 0.1501, 0.4504, 0.6962], ["H", "2i", 0.2672, 0.3127, 0.0942], ["H", "2i", 0.2024, 0.6693, 1.0109], ["H", "2i", 0.3025, 0.899, 0.712], ["H", "2i", 0.3318, 0.893, 1.0111], ["H", "2i", 0.2817, 0.8111, 0.1667], ["H", "2i", 0.3301, 0.3992, 0.5629], ["H", "2i", 0.392, 0.3257, 0.2504], ["H", "2i", 0.3902, 0.7782, 0.5083], ["H", "2i", 0.4258, 0.9161, 0.8684], ["O", "2i", 0.0083, 0.0685, 0.4195], ["O", "2i", 0.0597, 0.3977, 0.4259], ["O", "2i", 0.3966, 0.2182, 0.402], ["N", "2i", 0.2639, 0.7609, 0.4541], ["S", "2i", 0.1369, 0.2261, 0.3899], ["Br", "2i", 0.2838, 0.3593, 0.8746]], "relaxed_in": "r²SCAN+rVV10", "starting_structure": "a measured one from the Crystallography Open Database"}, "values": {"r²SCAN_gap_without_the_coupling_eV": 4.17, "r²SCAN_gap_with_the_coupling_eV": 4.17, "valence_top_at": "near k = (−0.42, 0.08, 0.42)", "conduction_bottom_at": "zone-boundary point k = (0.5, 0, 0)", "valence_spin_splitting_meV": 0, "valence_spin_splitting_coefficient_α_eV_Å": 0, "conduction_spin_splitting_meV": 0, "conduction_spin_splitting_coefficient_α_eV_Å": 0}, "ground_state": {"method": "r²SCAN+rVV10", "program": "dft", "energy_above_hull_meV_per_atom": 202, "magnetic_order": "none"}, "notes_on_the_results": {"notes": ["Without the coupling, neither edge is a threefold level that lies clear of the other bands, so no split-off energy is given.", "The remaining notes are on the crystal's structure and ground state.", "Its volume ends 6% smaller than in the measured structure from which it began. The calculation leaves out thermal and zero-point expansion."]}, "run_times": {"this_property": ["r²SCAN single point, 2 runs (66 atoms): 9 s (16 k-points) and 47 s (70 k-points) on 16 vCPUs.", "r²SCAN single point with band energies, 2 runs (66 atoms, 16 k-points): 11 s (bands at 21 k-points) and 27 s (bands at 71 k-points) on 16 vCPUs (AMD EPYC).", "r²SCAN+SOC single point with band energies (66 atoms, 16 k-points, with a search for the band edges over many further k-points): 29 s on 16 vCPUs (AMD EPYC).", "Together these used 33 vCPU-minutes."]}}